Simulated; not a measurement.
{"fragment": "Mo(CH2CHCH2)", "formula": "MoC3H5", "face": "Mo(111)", "about": "Part of a network of reactions for the thermal atomic layer deposition of Mo on itself. The slab was cut from the crystal at rev-vdW-DF2's lattice (a = 3.149 Å), and is 9.7 Å thick, with its lowest 50% of atoms held. In rev-vdW-DF2 its surface energy is 8% above that of the lowest face that was tried, (110). In rev-vdW-DF2's tests of this slab with Cl, CO and an adatom, a finer k-mesh than the energies' moved an energy of adsorption by up to 0.03 eV (1.5%), a wider cell (where the site was the same) by 0.010 eV (0.6%), and more held layers by 0.06 eV (3.7%), where the percentages are of those energies' mean size.", "method": "Plane-wave PAW DFT. rev-vdW-DF2 made the structures and vibrations, from starts that learned potentials proposed, and r²SCAN+rVV10, optB88-vdW and RPBE are single points on those structures. optB88-vdW is close kin to rev-vdW-DF2, so their agreement shows little, and RPBE has no dispersion, so it binds large fragments too weakly. A star marks what is adsorbed. Each fragment is alone in its cell on a clean face, where a film that grows is crowded and rough. Energies are electronic, with no zero-point energy unless they say so. The slab is Mo84, with its lowest 42 atoms held, in a cell of 1.20 nm² by 27.5 Å, with a dipole correction. Its k-mesh is 2×2 shifted for structures and 3×3 shifted for energies, which are extrapolated from a Gaussian smearing of 0.2 eV. Each energy had a search for lower electronic states. rev-vdW-DF2's also tested for a magnet, and the other methods have spin only where it found one. Free molecules and solids were relaxed in rev-vdW-DF2 too, in cells and meshes of their own, and each method has one cutoff for them and the slab. Atoms count as bonded within 1.22 times the sum of their covalent radii plus 0.1 Å, and hollows of different stacking aren't told apart. Wavenumbers are with the slab held still, so by the reduced mass the stretch of a bond to one of its atoms is too low, by up to about half where that atom is much the lighter.", "search": "The learned potential PET-MAD relaxed 112 starts, which were made by docking it at random sites. It then tried 64 changes to the lowest. Another learned potential relaxed 144 more starts. DFT relaxed 5 of the proposed structures.", "known_errors": ["Against 9 binding energies of H, O and small molecules on Ru, Rh and Ir, derived from measurements, the mean absolute error was 0.33 eV (29% of the mean size) in rev-vdW-DF2, 0.49 (43%) in r²SCAN+rVV10, 0.33 (29%) in optB88-vdW and 0.29 (25%) in RPBE. In rev-vdW-DF2, all of them were too strong. RPBE's error is mostly that of NH₃ and two alkanes, which it binds too weakly or not at all. In rev-vdW-DF2, 7 differences between them of over 0.2 eV (0.61 on average) were 25% off, and 100% had the right sign. So rev-vdW-DF2 missed our pass mark (0.2 eV and 25%, with differences under 50% off and 85% right in sign). Trends between faces are barely tested. No measured case had a halogen, a precursor or a large ligand, or was on Mo or a compound.", "In all 26 whole reactions that were checked against tabulated enthalpies (of metal halides, carbonyls and RuO₄), all four methods put the way from the gaseous precursor to the film too far uphill, by a mean 1.6 to 1.9 eV a molecule (47% to 57% of the mean size). Their spread doesn't show this error, and how it's shared among the steps is unknown.", "A random 75 early fragments were searched again, about three times as hard and from another seed. In rev-vdW-DF2 that found a state over 0.1 eV lower (3% of a mean formation energy) in 6 of them, by at most 0.8 eV. The larger ones among them had had about 50 to 65 starts on PET-MAD, where later ones have 112."], "first_starts_that_became_something_else_on_PET-MAD": {"MoH(CH2CHCH)*": 3, "MoH(CH2CCH2)*": 2, "Mo(CH2CCH2)* + H*": 1, "Mo(CH2CHCH)* + H*": 1}, "formation_energy_eV": {"reaction": "Mo(solid) + 3 CH4(g) → Mo(CH2CHCH2)* + 3.5 H2(g)", "rev-vdW-DF2": 1.51, "r²SCAN+rVV10": 1.61, "optB88-vdW": 1.54, "RPBE": 2.46, "range": "0.95 eV, 53% of their mean size (0.10 eV without RPBE)", "signs": "agree"}, "in_rev-vdW-DF2": {"bonded": "Mo to 7 Mo; C to 1 Mo (×2)", "bonds_to_the_slab_Å": {"Mo1–Mo(s)": [2.54, 2.64, 2.66, 2.67, 3.05, 3.06, 3.06], "C2–Mo(s)": [2.45], "C7–Mo(s)": [2.46]}, "own_bonds_Å": {"Mo1–C2": 2.35, "C2–H3": 1.1, "C2–H4": 1.11, "Mo1–C5": 2.17, "C2–C5": 1.45, "C5–H6": 1.1, "Mo1–C7": 2.35, "C5–C7": 1.45, "C7–H8": 1.1, "C7–H9": 1.11}, "bader_charge_e": -0.36, "bader_charges_e": {"Mo1": 0.33, "C2": -0.33, "H3": 0.03, "H4": 0.01, "C5": -0.17, "H6": 0.04, "C7": -0.33, "H8": 0.03, "H9": 0.01}, "work_function_eV": {"clean": 4.27, "with_it": 3.98}, "d_band_centre_of_the_bonded_atoms_when_clean_eV": -0.17, "largest_move_of_a_slab_atom_Å": 0.18, "wavenumbers_cm-1": "99 117 146 149 183 188 303 370 378 474 657 686 757 854 919 935 948 1161 1177 1338 1380 1385 2820 2831 3020 3032 3040", "poses_and_their_eV_above_it_on_the_structures_mesh": [["Mo to 7 Mo; C to 1 Mo (×2)", 0.0], ["Mo to 7 Mo; C to 2 Mo; H to 1 Mo; C to 1 Mo", 0.17], ["Mo to 7 Mo; C to 1 Mo (×2)", 0.19], ["Mo to 7 Mo; C to 1 Mo; C to 2 Mo (×2); H to 1 Mo", 0.3], ["Mo to 7 Mo; C to 1 Mo (×2); C to 2 Mo", 0.34]], "structure_Å": "Mo1 0.00 0.00 0.92; C2 -1.51 -1.03 2.40; H3 -1.29 -1.95 2.95; H4 -2.59 -0.93 2.13; C5 -0.86 0.16 2.91; H6 -0.10 0.01 3.69; C7 -1.04 1.50 2.40; H8 -0.50 2.27 2.96; H9 -2.08 1.80 2.14; Mo(s) 0.02 -0.01 -1.62; Mo(s) 0.85 -2.45 -0.69; Mo(s) 1.71 1.96 -0.69; Mo(s) -2.53 0.49 -0.72; Mo(s) -1.67 -1.93 0.12; Mo(s) 2.46 -0.47 0.09; Mo(s) -0.83 2.40 0.13"}, "run_times": ["a search for a fragment's poses with the learned potential PET-MAD (93 atoms): 588 s on 16 vCPUs (Intel Xeon).", "relaxations with a learned potential, and not DFT (93 atoms): 31 s on one shared H100.", "rev-vdW-DF2 relaxation of a slab, 6 runs (84 to 93 atoms): 71 to 592 s each on 16 vCPUs (AMD EPYC, Intel Xeon).", "rev-vdW-DF2 single point on a slab, with a search for lower electronic states, 3 runs (84 to 93 atoms): 73 to 595 s each on 16 vCPUs (AMD EPYC, Intel Xeon).", "r²SCAN+rVV10 single point on a slab, with a search for lower electronic states, 2 runs (84 to 93 atoms): 220 to 986 s each on 16 vCPUs (AMD EPYC, Intel Xeon).", "optB88-vdW single point on a slab, with a search for lower electronic states, 2 runs (84 to 93 atoms): 70 to 161 s each on 16 vCPUs (AMD EPYC).", "RPBE single point on a slab, with a search for lower electronic states, 2 runs (84 to 93 atoms): 76 to 80 s each on 16 vCPUs (AMD EPYC).", "rev-vdW-DF2 force constants of an adsorbate by finite differences in the DFT code, 2 runs (93 atoms): 685 to 854 s each on 16 vCPUs (AMD EPYC, Intel Xeon)."]}